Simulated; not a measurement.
{"defect": "a dangling bond on N, backed by two Si", "passivant": "F", "place": "4.6 Å into the amorphous Si₂N₂O from interface 1, Si(001) under Si₂N₂O", "stack": "Si₂N₂O on Si(001)", "series": ["one dangling bond's passivants (at H170, a dangling bond on N, backed by two Si) in a stack of Si₂N₂O on Si(001), by the passivant", "F on the dangling bonds in a stack of Si₂N₂O on Si(001)"], "model": "The clean cell has 244 atoms and is 11.5 × 11.5 Å in the plane. It repeats 18 Å of Si and 10 Å of amorphous Si₂N₂O, with no vacuum. In the plane the Si has r²SCAN's lattice constant (a = 5.444 Å). The film is one small, fully bonded network of about 2.9 g/cm³, which stands in for the glass. The channel's atoms with one, two and three bonds to O or N number 2, 6 and 1 at interface 1, and 2, 6 and 1 at interface 2. The cell is one of 48 networks that were annealed by switching bonds under a model of springs, with eight H atoms on chosen sorts of site. The learned potential PET-MAD relaxed the lowest, and r²SCAN chose among eight for a low energy, a clean gap, a small field in the channel and a usual density. The first choice broke bonds as it aged, and this is a later one. The cell was aged until 47 anneals and pushes with PET-MAD proposed nothing that r²SCAN put 0.01 eV lower. r²SCAN then relaxed its atoms and its period. A real interface has many local structures, and this is only one.", "method": "Plane-wave PAW DFT in our DFT code, with waves that fade out about a cutoff of 510 eV and end at 561, the one k-point (¼, ¼, ¼) and 0.01 eV of Gaussian smearing. The meta-GGA r²SCAN and the screened hybrid HSE06 each relaxed all the atoms, at a fixed lattice. The learned potential PET-MAD, which knows no charge, relaxed 11 starts of the bare defect and 40 with the passivant, and proposed their forms. Rough neutral single points, and then the relaxed states' orbitals, suggested which charges could be stable with the Fermi level between about -1.7 and 2.7 eV on HSE06's scale below. No charge past ±4 was tried, nor past ±2 in a cell that differs from the clean one only by an O atom or an added H. r²SCAN relaxed the likeliest forms, and any that were built by rule, with the charge +1, 0 or −1 when bare and 0 with the passivant. In each charge that the passivated one held, it also relaxed any new form among the lowest two that another learned potential found from those forms and 32 or more distortions. For the passivated defect that search had two rounds, whose starts and forms are counted together, repeats included. The second had more and other distortions, and handed up to twice as many forms to r²SCAN. HSE06 relaxed the lowest of them, and further starts. Each charge's lowest state was then solved again with a free spin and a search for lower electronic states. A charge counts only if it stays at the defect, and its periodic images are removed by this study's own solution of Komsa and Pasquarello's model for layered dielectrics. The single points are only of the charges that HSE06 holds. So small a cell can't show a shallow level. A layer's band edges are calculated apart, in the same functional on a k-mesh, and lined up by the potential at its inner atoms. They are the bulk material's, and lack a thin layer's confinement, though a monolayer's are those of the lone sheet. A crystal's have r²SCAN's shift from spin–orbit coupling, which nothing else has, and a glass's lie in the tails of its bands. No energy has vibrations or temperature.", "known_errors": "Against 10 measured activation energies of H₂'s reaction with dangling bonds and of the H's loss, with zero-point terms, HSE06 was 0.35 eV off on average (16% of their size). That missed our marks, but beat predicting no change between like cases. The others' mean misses were: HISS 0.36 eV (17%), r²SCAN 0.39 eV (18%). At the Si and Ge of a channel, its barriers counted from H₂ in the gas were on average 0.33 eV too low (21%), and its energies to free an H atom 0.48 eV too high (18%). Some of the measured barriers count from H₂ dissolved in the oxide, which could move that first error by 0.1 eV (6%) either way. Those are all in Si, SiGe, SiC or SiO₂, and no other material's, passivant's or step's energy was checked. r²SCAN's anharmonic X–H stretches were on average 2.6% from 12 measured ones, some of them on free surfaces. That failed our check, as it did no better between like cases than predicting no change. Against 10 measured levels of dangling bonds at Si and SiC under SiO₂, HSE06 was 0.58 eV off on average (28% of the gap). That failed our check, as it did no better between like cases than predicting no change. On Si its +1/0 levels were on average 0.31 eV too low (28%), and its 0/−1 levels 0.13 eV too high (12%). On SiC those of a C adatom over a second-layer C, which may not be the measured centre, were 2.01 eV too high (62%). Against 46 measured levels of main-group defects in bulk crystals, placed in the middle of such stacks' channels, HSE06 gave a value for 43, and was 0.13 eV off on average (7% of the gap). That missed our marks, but beat predicting no change between like cases. Against 24 measured levels of transition metals placed likewise, HSE06 was 0.18 eV off on average (13% of the gap). That passed our check. Against 9 measured levels in insulators, which are less surely assigned, HSE06 gave a value for 7, and was 0.54 eV off on average (8% of the insulator's calculated gap), mostly too low. That missed our marks, but beat predicting no change between like cases. Against 36 measured valence offsets at insulators, HSE06 was 0.73 eV off on average (36% of their size), mostly too low. That missed our marks, but beat predicting no change between like cases. HSE06's isotropic hyperfine couplings were a median of 22% from 9 measured ones. That missed our marks, but beat predicting no change between like cases. A 4×4 k-mesh moved r²SCAN's formation energies of seven defects by up to 0.03 eV (about 1%) in a stack on Si that is 12 Å wide, and a Si vacancy's by 0.18 eV (about 5%) in one of 11 Å. The search for forms had one round unless the method says two, and it can miss a lower one, above all in a glass. After one round, a harder search put some charge over 0.1 eV lower in r²SCAN in 18 of 70 random defects, by 0.55 eV on average (19% of those formation energies) and up to 1.3. After two, a third round did so in 8 of 50 others, by 0.47 eV on average (23% of those formation energies) and up to 1.0. A state with fewer than two unpaired electrons had our DFT code's light search for lower electronic states, and its standard one lowered none of 180 such states. In 139 defects, VASP's r²SCAN levels on the same structures differed by 0.02 eV on average (0.8% of the first layer's HSE06 gap). In 73 cases drawn at random, a wider search from another seed found a passivated form over 0.1 eV lower in r²SCAN for 21, by up to 3.44 eV (74% of its binding energy). In 69 cases, VASP's r²SCAN binding energy on the same structures differed by 0.03 eV on average (0.5%).", "notes": ["The stack was built round an H atom at this site, so a larger passivant may have less room than one that was there as the insulator grew.", "In each charge the search preferred forms in which the passivant stays as a cap on that atom. One with other bonds can be lower.", "The lone interstitial: In HSE06's charge −1 it brings the new bonds N126–Si211, N152–Si209, N155–Si202 and Si202–F245.", "Bare: The defect may have further levels in its own layer's wider gap, since a charge whose orbital lies in the bands of Si can't be kept on it here.", "Bare: At a level outside the gap of Si, one of the two charges would in time give its carrier to those bands. It stays at the defect here, since this thin cell's gap is wider or its own atoms hold it.", "With the passivant: No other charge was run, as no form had an orbital at the defect that could take one in that range. This cell can't show a shallow level.", "With the passivant: The defect may have further levels in its own layer's wider gap, since a charge whose orbital lies in the bands of Si can't be kept on it here."], "conventions": "Edges, levels and orbitals count from each functional's own valence edge of Si, where that layer comes nearest to the bare defect, though a lone interstitial inside that layer counts from the edge at its own place. A built-in field makes that edge vary with depth, which moves any energy that changes the charge. A binding energy is what it takes to remove the passivant, and a reaction energy is negative where passivation gives energy off. An energy at an edge or at mid-gap has the Fermi level there in Si, and each defect in its lowest held charge. Atoms keep their numbers in the clean stack, added ones follow those, and z runs across the layers. Each near atom is at its periodic image nearest the defect, so a bond may cross the cell's edge. An IAO charge is an atom's charge in our DFT code's intrinsic atomic orbitals.", "band_edges_eV": {"HSE06": {"Si": {"valence": 0.0, "conduction": 1.13}, "amorphous Si₂N₂O": {"valence": -1.66, "conduction": 3.35}}, "HISS": {"Si": {"valence": 0.0, "conduction": 1.41}, "amorphous Si₂N₂O": {"valence": -1.96, "conduction": 3.92}}, "TASK": {"Si": {"valence": 0.0, "conduction": 1.0}, "amorphous Si₂N₂O": {"valence": -1.54, "conduction": 3.76}}, "r²SCAN": {"Si": {"valence": 0.0, "conduction": 0.76}, "amorphous Si₂N₂O": {"valence": -1.3, "conduction": 2.77}}, "G₀W₀ from HSE06, in the bulk crystal, on HSE06's scale, with no like correction to the defect's levels": {"known_error": "G₀W₀'s edges aren't shown to be better than the hybrids'. It has no vertex terms or vibrations, its gap of Si is 1.41 eV, or 26% over the 1.12 measured at room temperature, and a start from r²SCAN made seven crystals' gaps 6 to 15% narrower.", "Si": {"valence": -0.55, "conduction": 0.86}}}, "binding_energy_eV": {"against a free F atom": {"with both in charge 0": {"HSE06": 2.59, "HISS": 2.53}, "at the valence edge": {"HSE06": 2.3, "HISS": 2.47, "r²SCAN": 2.16}, "at mid-gap": {"HSE06": 1.73, "HISS": 1.77, "r²SCAN": 1.78}, "at the conduction edge": {"HSE06": 1.17, "HISS": 1.07, "r²SCAN": 1.4}}, "against interstitial F, as found at one place 3.3 Å into the amorphous Si₂N₂O": {"at the valence edge, where HSE06 gives that the charge −1": {"HSE06": 0.06, "r²SCAN": -0.82}, "at mid-gap, where HSE06 gives that the charge −1": {"HSE06": -1.06, "r²SCAN": -1.58}, "at the conduction edge, where HSE06 gives that the charge −1": {"HSE06": -2.19, "r²SCAN": -2.33}}}, "reaction_energy_at_mid-gap_eV": {"exchanging atoms with F₂ molecules": {"HSE06": -0.96, "HISS": -1.12, "r²SCAN": -0.92}, "from HF, giving off 1/2 H₂": {"HSE06": 1.95, "HISS": 1.92, "r²SCAN": 1.9}}, "effect on the gap of Si": {"bare, it has the charge −1 across the gap, as a fixed charge or an ionised acceptor; with the passivant, it is neutral across the gap": ["HSE06", "HISS", "r²SCAN"]}, "lowest_held_charges_as_the_Fermi_level_rises_through_that_gap": {"bare": {"HSE06": ["−1"], "HISS": ["−1"], "TASK": ["−1"], "r²SCAN": ["−1"]}, "passivated": {"HSE06": ["0"], "HISS": ["0"], "r²SCAN": ["0"]}}, "charge_transition_levels_eV": {"bare": {"0/−1": {"HSE06": -0.29, "HISS": -0.06, "TASK": -0.69}}, "passivated": "No deep level was found."}, "agreement_of_the_functionals": {"spread_of_the_binding_energy_at_mid-gap": "0.05 eV, or 3% of HSE06's binding energy", "all_give_the_reaction_with_the_elements_one_sign": true, "all_give_one_effect_on_the_gap": true}, "bare_at_mid-gap_in_HSE06": [{"charge": "−1", "net_spin_moment_mu_B": 0, "atoms": [{"atom": "N169", "bonds_angstrom": {"Si206": 1.631, "Si183": 1.639}, "bond_angles_degrees": [153.4], "iao_charge": -1.2, "iao_charge_in_the_clean_stack": -1.03}], "largest_move_of_a_host_atom_angstrom": {"within 5 Å": 0.4, "beyond": 0.04}, "localised_orbitals": [{"eV": -0.96, "spin": "both", "filling": 1.0, "share_on_the_near_atoms": 0.46, "largest_shares": {"N169": 0.3, "N131": 0.05}}, {"eV": -0.73, "spin": "both", "filling": 1.0, "share_on_the_near_atoms": 0.57, "largest_shares": {"N169": 0.35, "N131": 0.05}}], "included_correction_for_periodic_images_eV": 0.13}], "passivated_in_HSE06": [{"charge": "0", "net_spin_moment_mu_B": 0, "atoms": [{"atom": "F245", "bonds_angstrom": {"N169": 1.441}, "iao_charge": -0.25}, {"atom": "N169", "bonds_angstrom": {"F245": 1.441, "Si183": 1.765, "Si206": 1.778}, "bond_angles_degrees": [99.6, 104.6, 155.3], "iao_charge": -0.56, "iao_charge_in_the_clean_stack": -1.03}], "new_bonds_angstrom": {"N169–F245": 1.44}, "largest_move_of_a_host_atom_angstrom": {"within 5 Å": 0.22, "beyond": 0.03}, "included_correction_for_periodic_images_eV": 0.0, "near_atoms_angstrom": {"F245": [-0.29, 0.26, 0.6], "N169": [0.29, -0.26, -0.6], "Si206": [-1.04, -1.31, -1.15], "Si183": [1.83, 0.59, -0.76], "N125": [-1.51, -2.34, 0.25], "N121": [-2.17, -0.14, -1.8], "N122": [-0.87, 2.41, -1.24], "O230": [1.04, -2.62, 0.66], "H172": [-1.49, 1.69, 1.87], "N150": [2.81, 0.4, 0.69], "N133": [1.82, 2.26, -0.89], "Si204": [-0.37, -2.74, 1.41], "Si188": [-1.38, 1.29, -2.48], "O234": [-0.47, -1.65, 2.61], "O226": [1.21, 0.46, 2.94], "N131": [2.33, 0.07, -2.3], "O231": [-0.65, -2.27, -2.42], "O221": [-0.09, 0.67, -3.33], "N171": [-1.49, 2.66, 1.59]}}], "run_times": ["r²SCAN relaxation in our DFT code, 17 runs (243 to 245 atoms): 43 to 413 s each on 16 vCPUs (AMD EPYC, Intel Xeon).", "search of the defect's forms with the learned potential PET-MAD, 5 runs (243 to 245 atoms): 227 to 413 s each on 16 vCPUs (AMD EPYC, Intel Xeon).", "r²SCAN single point with a search for lower states in our DFT code, 4 runs (243 to 245 atoms): 87 to 129 s each on 16 vCPUs (AMD EPYC).", "r²SCAN rough single points on the proposed forms in our DFT code, 11 runs (243 to 245 atoms): 55 to 334 s each on 16 vCPUs (AMD EPYC, Intel Xeon, Intel Xeon 6975P-C).", "HSE06 relaxation in our DFT code, 2 runs (243 to 244 atoms): 251 to 492 s each on 16 vCPUs (AMD EPYC).", "HSE06 single point with a search for lower states in our DFT code, 3 runs (243 to 244 atoms): 364 to 1,435 s each on 32 vCPUs (AMD EPYC, Intel Xeon).", "HSE06 relaxation in our DFT code, 2 runs (243 atoms): 23 to 32 s each on one H200.", "HISS single point with a search for lower states in our DFT code, 2 runs (243 atoms): 60 to 82 s each on one H200.", "HISS single point with a search for lower states in our DFT code (244 atoms): 365 s on 32 vCPUs (AMD EPYC).", "TASK single point with a search for lower states in our DFT code, 3 runs (243 to 244 atoms): 89 to 438 s each on 16 vCPUs (AMD EPYC).", "r²SCAN relaxation in our DFT code, 3 runs (244 atoms): 12 to 14 s each on one H100.", "relaxations with a learned potential, and not DFT, 6 runs (244 to 245 atoms): 5 to 16 s each on one shared H100.", "r²SCAN single point with a search for lower states in our DFT code (244 atoms): 11 s on one H100.", "HSE06 relaxation in our DFT code, 3 runs (244 to 245 atoms): 16 to 19 s each on one H100.", "HSE06 single point with a search for lower states in our DFT code, 3 runs (244 to 245 atoms): 30 to 35 s each on one H100.", "HISS single point with a search for lower states in our DFT code (244 atoms): 45 s on one H100."]}